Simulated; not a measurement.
{"formula": "MnCr3O8", "space_group": "Cmc2_1", "property": "band gap", "method": {"name": "HSE06, without phonons or spin–orbit coupling", "program": "dft", "known_error": "In our tests on 44 magnetic insulators of 3d metals, HSE06 missed the measured gap, mostly an edge of absorption, by 0.7 eV on average, and was usually too wide."}, "notes": ["The least direct gap is taken within one spin.", "HSE06's band edges were sought on its k-mesh, at points where the ground state's bands lie at or near their edges, and where its own levels pointed to a narrower gap. So a place that symmetry doesn't fix is usually taken from those bands, and is only rough.", "HSE06 can hold up moments and open a false gap in a compound that is really a metal, as many with one d electron or a mixed valence are.", "Coordinates of k are in the reciprocal axes of the conventional cell.", "The remaining notes are on the crystal's structure and ground state.", "r²SCAN+U can choose the wrong magnetic order, or give one to a crystal that really has none."], "values": {"band_gap_eV": 2.03, "gap_type": "indirect", "valence_top_at": "near k = (0.59, 0, 0)", "conduction_bottom_at": "near k = (0.17, 0, 0)", "least_direct_gap_eV": 2.16, "least_direct_gap_at": "zone-boundary point k = (0.5, 0.5, 0)", "sizes_of_the_largest_moments_within_atomic_spheres_μB": {"Mn": 2.72, "Cr": 1.76, "O": 0.12}}, "structure": {"cell": {"a": 5.772, "b": 9.921, "c": 8.716}, "sites": [["Mn", "4a", 0, 0.1599, 0], ["Cr", "4a", 0, 0.3285, 0.2609], ["Cr", "8b", 0.2486, 0.4166, 0.7821], ["O", "4a", 0, 0.0246, 0.1482], ["O", "4a", 0, 0.1753, 0.386], ["O", "4a", 0, 0.3227, 0.8715], ["O", "4a", 0, 0.4968, 0.1739], ["O", "8b", 0.2143, 0.2362, 0.1372], ["O", "8b", 0.2421, 0.0785, 0.8789]], "relaxed_in": "r²SCAN+U (U = 1.7 eV on Mn and 1 eV on Cr)", "starting_structure": "a calculated one from the Materials Project"}, "ground_state": {"method": "r²SCAN+U", "program": "dft", "energy_above_hull_meV_per_atom": 121, "band_gap_eV": 0.48, "magnetic_order": "ferromagnetic"}, "notes_on_the_results": {"notes": ["Both edges belong to the majority spin."]}, "run_times": {"this_property": ["HSE06 single point with band energies (24 atoms, 32 k-points, bands at 3 k-points, spin-polarised): 1.7 min on 16 vCPUs (AMD EPYC)."]}}